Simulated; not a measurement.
{"formula": "AgAl3As2Te2", "space_group": "P-4m2", "property": "point defect", "of": {"defect": "C on As's site"}, "method": {"name": "DD-RSH-CAM supercell at one k-point, with the atoms held where r²SCAN+rVV10 left them after a search in PBEsol, and corrected for its size", "program": "VASP 6.6.1, with our DFT code for the band gap and the permittivities, and pydefect 0.10.1 for the correction", "known_error": "Four deep acceptors' levels were 0.4 to 1.2 eV deeper than measured."}, "notes": ["Charges from +1 to −1 were calculated, in a supercell of 64 atoms whose images lie 11.7 Å apart. There, at one mean-value k-point, away from Γ, VASP relaxed eight defect structures with PBEsol, and then, with r²SCAN+rVV10, the best at each charge that the defect held. A relaxation stops, often at its first step in the second functional, once it is predicted to gain under 4 meV more in the first or 8 meV in the second, and that gain is counted. One that runs out of steps may have up to 50 meV left. The size correction (after Kumagai and Oba) uses a static permittivity of 9.8.", "Only the nearest neighbours are listed, so longer bonds may be left out.", "The remaining notes are on the crystal's structure and ground state.", "r²SCAN+rVV10 puts Cu's and Ag's filled d levels too high, so such a compound's gap is typically 0.6 to 1.1 eV too narrow, and can close."], "caution": "Some of these results are doubtful; see the notes after them.", "values": {"host_band_gap_eV": 1.73, "stable_charges": [0, -1], "further_charges_may_be_stable": true, "transition_levels": [{"charges": "0/-1", "above_valence_band_eV": null, "below_conduction_band_eV": null}]}, "structure": {"cell": {"a": 4.123, "c": 12.369}, "sites": [["Ag", "1a", 0, 0, 0], ["Al", "1d", 0, 0, 0.5], ["Al", "2f", 0.5, 0.5, 0.2775], ["As", "2g", 0, 0.5, 0.3886], ["Te", "2g", 0, 0.5, 0.8522]], "relaxed_in": "r²SCAN+rVV10", "starting_structure": "a calculated one, made by putting other elements into a structure from the Materials Project or the Crystallography Open Database and relaxing it with the learned potential PET-OMat"}, "ground_state": {"method": "r²SCAN+rVV10", "program": "our DFT code", "energy_above_hull_meV_per_atom": 32, "magnetic_order": "none"}, "notes_on_the_results": {"notes": ["VASP then ran DD-RSH-CAM on two of the defect's structures and on the perfect cell, with the atoms held. Those are the states that were stable in r²SCAN or might become so, and the hybrid hasn't tested any other charge. The valence-band top is the perfect cell's highest level, moved by r²SCAN's step from its k-point to the true top, and the gap of 1.7 eV is DD-RSH-CAM's by our DFT code. These values leave out spin–orbit coupling, which narrows the ground state's gap by 0.03 eV. DD-RSH-CAM's share of exact exchange falls from 100% at short range to 12% at long range, which is the inverse of the crystal's electronic permittivity, and is half way between at 0.4 Å.", "As the Fermi level rises through the gap, the defect's charge goes from 0 to −1. (0/−1) isn't settled: at a charge of 0, the search for a trapped hole found only one that has at most a quarter of its orbital on any one atom, and whose depth this method can't give. It isn't known whether the defect can turn positive.", "Counting from the valence-band top, the study from r²SCAN+rVV10's energies, in HSE06's gap of 1.5 eV, has (0/−1) not settled.", "At a charge of −1, it has 4 Al at 2.02 Å, where As had 4 Al at 2.48 Å.", "In DD-RSH-CAM some of the charge is in a band at a charge of 0, so that state is left out.", "These further numbers aren't settled. A state at a charge of 0 isn't counted, since some of the charge is in a band. If it is counted, then by DD-RSH-CAM's own states, at 0 and −1, (0/−1) lies 0.32 eV above the valence-band top. The energy of a hole in a wide orbital depends on the cell. At its one k-point, the perfect crystal's highest filled level lies 0.02 eV below the valence-band top, and the hole gains up to 0.19 eV by exchange with itself."]}, "run_times": {"this_property": ["Our DFT code, r²SCAN DFPT permittivity and Born charges with their ground state (8 atoms, 128 k-points, 432-point k-mesh for the density and further k-points of its own for the field's response): 34 s on 16 vCPUs (AMD EPYC).", "Our DFT code, RPA@r²SCAN dielectric matrix at one q-point with its ground state (8 atoms, 4 k-points, 877 empty bands, 150 eV screening cutoff): 12 s on 16 vCPUs (AMD EPYC).", "Our DFT code, DD-RSH-CAM single point (8 atoms, 147 k-points): 93 s on 16 vCPUs (AMD EPYC).", "Our DFT code, DD-RSH-CAM's screened stand-in single point with band energies (8 atoms, 147 k-points, bands at 3 k-points): 1.9 min on 16 vCPUs (AMD EPYC).", "Our DFT code, r²SCAN single point, 2 runs (8 atoms): 10 s (50 k-points) and 10 s (243 k-points) on 4 vCPUs.", "Our DFT code, r²SCAN single point with band energies, 2 runs (8 atoms, 50 k-points): 9 s (bands at 10 k-points) and 12 s (bands at 42 k-points) on 4 vCPUs (AMD EPYC).", "Our DFT code, HSE06 single point with band energies (8 atoms, 147 k-points, bands at 3 k-points): 1.8 min on 16 vCPUs (AMD EPYC).", "Our DFT code, r²SCAN single point with band energies (8 atoms, 147 k-points, bands at 4 k-points): 8 s on 4 vCPUs (AMD EPYC).", "Our DFT code, r²SCAN DFPT Γ-point phonons, permittivity and Born charges with their ground state (8 atoms, 128 k-points, 432-point k-mesh for the density and further k-points of its own for the field's response): 54 s on 16 vCPUs (AMD EPYC).", "pydefect, finite-size charge corrections, 11 runs: 2 to 3 s each on 4 vCPUs (AMD EPYC), summing to 25 s.", "Its runs, timed or not, include those on the perfect crystal, and the semilocal search for the defect's structures."]}}